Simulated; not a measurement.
{"formula": "Ca2CoWO6", "space_group": "P2_1/c", "property": "surface energy and band edges", "of": {"face": "(0 0 1)", "terminations": ["2 O, with CoW at 0.38 Å beneath it as cut", "Ca2O2, with 2 O at 1.55 Å beneath it as cut"]}, "method": {"name": "r²SCAN+U (U = 2.3 eV on Co and 3 eV on W) on a slab, with HSE06 for the band edges that are marked so", "program": "dft", "known_error": "Magnets with a gap are untested, and on ten faces of other crystals ionisation energies were on average 0.8 eV too low in r²SCAN and 0.4 eV off in HSE06, and up to 1.7 and 1.1 too low. No slab in those tests had a U."}, "notes": ["The slab was started in the crystal's magnetic order, and no other was tried at the face.", "The band edges are the crystal's own, and leave out the face's states in the gap, which either side may hold.", "The moments are sizes, for each element's outermost atoms, however deep those lie. Each is within a sphere whose radius is about 0.4 of its atom's shortest bond, so a change in that bond at the face changes the value by that alone.", "The cut breaks 19.9 Ca–O (2.35 to 2.75 Å), 3.3 Co–O (2.09 Å) and 3.3 W–O (1.92 Å) bonds per nm², for the two new faces together.", "The slab's two sides differ, so its energy and stress are their means, and any pair of numbers is in the order of the terminations.", "In the slab's middle, the orbitals that have a U started from the crystal's own filling. Near its faces they went on from a thinner slab's, which had started from that too. The free atoms were slightly shaken. The outer ions' other fillings weren't searched, and one may lie lower.", "The slab is bare and stoichiometric. A learned potential (PET-OMat) chose its cut and starting positions, from which r²SCAN+U relaxed it, with its middle held. A reconstruction may have been missed.", "The values leave out spin–orbit coupling.", "The remaining notes are on the crystal's structure and ground state.", "In our tests on oxides, the gap in r²SCAN with a U missed measured ones by 0.5 eV on average, and was about as often too wide as too narrow.", "r²SCAN+U can choose the wrong magnetic order, or give one to a crystal that really has none."], "caution": "Some of these results are doubtful; see the notes after them.", "values": {"mean_surface_energy_J_per_m2": 1.33, "ionisation_energy_eV": [6.09, 4.31], "electron_affinity_eV": [3.22, 1.44], "ionisation_energy_hse06_eV": [6.58, 4.75], "electron_affinity_hse06_eV": [2.99, 1.16], "filled_surface_states_above_valence_top_eV": 0.34, "mean_tensile_surface_stress_averaged_over_directions_N_per_m": 1.0, "outer_atoms_move_out_from_slab_middle_A": [{"O": -0.04}, {"O": 0.01, "Ca": -0.2}], "moment_within_spheres_of_topmost_atoms_μB": [{"Co": 2.59}, {"Co": 2.56}], "their_moment_within_spheres_in_the_crystal_μB": [{"Co": 2.62}, {"Co": 2.62}]}, "structure": {"cell": {"a": 5.405, "b": 5.592, "c": 9.391, "beta": 124.8}, "sites": [["Ca", "4e", 0.2335, 0.0557, 0.7474], ["Co", "2a", 0, 0, 0], ["W", "2d", 0.5, 0, 0.5], ["O", "4e", 0.1678, 0.1923, 0.455], ["O", "4e", 0.2596, 0.7173, 0.4468], ["O", "4e", 0.3554, 0.0319, 0.2608]], "relaxed_in": "r²SCAN+U (U = 2.3 eV on Co and 3 eV on W)", "starting_structure": "a measured one from the Crystallography Open Database", "slab": {"atoms": 120, "thickness_A": 23.1, "surface_cell": {"a": 5.59, "b": 10.81, "gamma": 90.0}}}, "ground_state": {"method": "r²SCAN+U", "program": "dft", "energy_above_hull_meV_per_atom": 0, "magnetic_order": "antiferromagnetic"}, "notes_on_the_results": {"notes": ["In HSE06 the crystal and the slab may have their open shells in different states, so its band edges are less sure.", "Another cut of this face gives 1.36 J/m²."]}, "run_times": {"this_property": ["The learned potential PET-OMat, first guess at the structure, which DFT may not use (40 atoms): 9 s on 4 vCPUs (Intel Xeon).", "The learned potential PET-OMat, screening and relaxations of candidate slabs, 4 runs: from 93 s (at most 96 atoms, 1 face) to 12 min (at most 200 atoms, 9 faces) on 16 vCPUs, summing to 19 min.", "r²SCAN+U relaxation in a fixed cell, 11 runs (spin-polarised): from 2.0 min (40 atoms, 32 k-points, 6 steps) to 9.8 min (120 atoms, 6 k-points, cell with vacuum, 6 steps) on 16 vCPUs (AMD EPYC), summing to 56 min.", "r²SCAN+U single point, 16 runs (spin-polarised): from 27 s (40 atoms, 32 k-points) to 11 min (120 atoms, 8 k-points, cell with vacuum) on 16 vCPUs (AMD EPYC), summing to 48 min.", "r²SCAN+U single point with band energies, 5 runs (spin-polarised): from 12 s (40 atoms, 16 k-points, bands at 1 k-point) to 13 min (120 atoms, 8 k-points, bands at 22 k-points, cell with vacuum) on 16 vCPUs (AMD EPYC), summing to 45 min.", "HSE06 single point with band energies (40 atoms, 16 k-points, bands at 2 k-points, spin-polarised): 2.0 min on 32 vCPUs (AMD EPYC).", "HSE06 single point, 4 runs (80 atoms, spin-polarised, cell with vacuum): from 3.4 h (4 k-points) to 4.7 h (6 k-points) on 32 vCPUs (AMD EPYC), summing to 15 h.", "HSE06 single point, with its SCF unconverged (80 atoms, 6 k-points, spin-polarised, cell with vacuum): 10 min on 32 vCPUs (AMD EPYC).", "Together these used 539 vCPU-hours.", "These runs were for 4 cuts of its faces together."]}}